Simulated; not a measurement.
{"formula": "In6TeO12", "space_group": "R-3", "property": "Seebeck coefficient against doping and temperature", "of": {"carriers": "electrons"}, "method": {"name": "Boltzmann equation at a constant relaxation time, on HSE06's bands with spin–orbit coupling, as our own script fitted them to its levels and r²SCAN's", "program": "The DFT code and BoltzTraP2 26.3.1"}, "notes": ["BoltzTraP2 interpolated the bands from 135 k-points that symmetry leaves distinct, and misses further points near the edges by about 2 meV.", "Each mass is that of one parabolic band with as many electrons and the same conductivity or Seebeck coefficient.", "The values without an axis are for grains of all orientations side by side.", "While one sign of carrier conducts, the coefficient depends on how the relaxation time changes with energy, and not on its length. The second set of values has scattering in proportion to the density of states, which in doped crystals missed measurements by more, nearly always falling short, and sometimes had the wrong sign.", "The highest power factor is sought among the dopings of 10¹⁷ to 10²¹ per cm³ that give the coefficient the carriers' own sign, and leave the Fermi level within 0.5 eV of the gap.", "Doping only moves the Fermi level in the static crystal's bands, which is crude at 10²¹ per cm³. Phonon drag and polarons are left out, and whether the crystal can be so doped or so heated isn't calculated.", "The remaining notes are on the crystal's structure and ground state.", "The gap of an oxide of Zn, Cd, In or tetravalent Sn in r²SCAN is often half the real one."], "caution": "Some of these results are doubtful; see the notes after them.", "values": {"net_doping_per_cm3": [1e+18, 1e+19, 1e+20, 1e+21], "seebeck_coefficient_microvolt_per_K": {"300 K": [-304, -128, -33, null], "600 K": [-393, -204, -65, null], "900 K": [-447, -254, -95, null]}, "seebeck_coefficient_with_scattering_by_density_of_states_microvolt_per_K": {"300 K": [-256, -93, -18, null], "600 K": [-344, -159, -37, null], "900 K": [-396, -205, -57, null]}, "seebeck_coefficient_by_axis_microvolt_per_K": {"a": {"300 K": [-304, -128, -33, null], "600 K": [-393, -204, -65, null], "900 K": [-447, -254, -95, null]}, "c": {"300 K": [-304, -128, -33, null], "600 K": [-393, -204, -65, null], "900 K": [-447, -253, -94, null]}}, "conductivity_over_relaxation_time_1e18_per_ohm_m_s": {"300 K": [0.12, 1.2, 11, null], "600 K": [0.12, 1.2, 11, null], "900 K": [0.11, 1.1, 10, null]}, "conductivity_over_relaxation_time_by_axis_1e18_per_ohm_m_s": {"a": {"300 K": [0.12, 1.2, 11, null], "600 K": [0.12, 1.2, 11, null], "900 K": [0.12, 1.2, 11, null]}, "c": {"300 K": [0.12, 1.1, 10, null], "600 K": [0.11, 1.1, 10, null], "900 K": [0.11, 1.1, 9.8, null]}}, "fermi_level_above_the_conduction_band_bottom_eV": {"300 K": [-0.02, 0.06, 0.32, null], "600 K": [-0.1, 0.03, 0.31, null], "900 K": [-0.21, -0.01, 0.3, null]}, "conductivity_mass_in_electron_masses": {"300 K": [0.23, 0.24, 0.26, null], "600 K": [0.24, 0.24, 0.27, null], "900 K": [0.25, 0.25, 0.27, null]}, "seebeck_mass_in_electron_masses": {"300 K": [0.23, 0.23, 0.24, null], "600 K": [0.23, 0.23, 0.24, null], "900 K": [0.23, 0.23, 0.24, null]}, "highest_power_factor_over_relaxation_time_1e10_W_per_m_K2_s": {"300 K": 2.0, "600 K": 5.4, "900 K": 9.8}, "doping_at_that_power_factor_per_cm3": {"300 K": 9e+18, "600 K": 3e+19, "900 K": 5e+19}, "seebeck_coefficient_at_that_power_factor_microvolt_per_K": {"300 K": -133, "600 K": -133, "900 K": -135}, "gap_of_these_bands_eV": 2.87}, "structure": {"cell": {"a": 9.479, "c": 9.016}, "sites": [["In", "18f", 0.0361, 0.2507, 0.6447], ["Te", "3a", 0, 0, 0], ["O", "18f", 0.0221, 0.2207, 0.3962], ["O", "18f", 0.0272, 0.1839, 0.8842]], "relaxed_in": "r²SCAN", "starting_structure": "a calculated one from the Materials Project"}, "ground_state": {"method": "r²SCAN", "program": "dft", "energy_above_hull_meV_per_atom": 4, "magnetic_order": "none"}, "notes_on_the_results": {"notes": ["The bands are r²SCAN's, corrected by a fit to HSE06's own levels at 36 k-points. Near the edges the fit misses a point that is left out of it by about 6 meV, on average.", "The bands have a gap of 2.87 eV, against a gap of 1.92 eV in r²SCAN with spin–orbit coupling.", "Within 0.3 eV of their bottom, the conduction bands have minima at Γ (one valley).", "A null Seebeck coefficient at one doping is where the Fermi level would lie over 0.5 eV beyond the gap, which wasn't calculated."], "on_the_method": {"known_error": "In our only tests with gaps over 1 eV in r²SCAN, on three oxides and TiCoSb, whose gaps reach 2.2 eV, it fell short of all 14 measured coefficients, typically by a third."}}, "run_times": {"this_property": ["r²SCAN+SOC single point with band energies, 6 runs (19 atoms, 54 k-points): from 12 s (bands at 6 k-points) to 27 s (bands at 52 k-points) on 16 vCPUs (AMD EPYC), summing to 2.1 min.", "Gaussian-process model of a hybrid's correction to the bands, 3 runs: 1 s each on 4 vCPUs (Intel Xeon), summing to 3 s.", "HSE06+SOC single point with band energies, 4 runs (19 atoms, 3×3×3 k-mesh, light settings): from 78 s to 92 s (both of those: bands at 9 k-points) on 32 vCPUs (AMD EPYC), summing to 5.5 min.", "BoltzTraP2, band interpolation and Boltzmann transport (19 atoms, 14 bands, 135 irreducible k-points): 4 s on 4 vCPUs (Intel Xeon).", "BoltzTraP2, band interpolation and search for valleys (19 atoms, 14 bands, 135 irreducible k-points): 2 s on 4 vCPUs (Intel Xeon).", "Together these used 3.5 vCPU-hours."]}}